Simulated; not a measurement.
{"formula": "CoIr4Ga5", "space_group": "P4/mmm", "property": "orbital make-up of the electronic states", "method": {"name": "r²SCAN, with Löwdin's projections of the states", "program": "our DFT code", "known_error": "In our tests on 61 crystals, our DFT code and VASP agreed within 0.05 eV on a centre and 1 point on a share nine times in ten, but another choice of orbitals often changes a share by 10 to 60% of itself, and typically moves a centre by 0.1 eV, or by 0.3 for an early metal's d and 0.7 for a metal's p."}, "notes": ["Our DFT code projects the states on free atoms' orbitals, made orthogonal by Löwdin's method, and our own script averages over energy, so counts and shares are approximate.", "A shell's centre is the mean energy of the middle 80% of its filled states, over all its element's atoms, and its marks are the means around their 10% and 90% points. Its count includes its share of the bonds, so a formally empty shell has one too.", "Energies are from the Fermi level, and states are counted down to −12 eV, or −17 for Ga 4s and Ga 4p. A shell may have gaps between its marks, so its centre is a mean and needn't be a level. Weight in a distant band can pull a mark far out, and the centre too.", "Densities of states are of both spins, and are converged to about 5%, except beside narrow peaks and in dips. Those at the Fermi level are averaged over about 0.1 eV, so beside a steep edge they take in its tail.", "The rest of the states lies in shells that aren't named, such as most elements' outer s, or in no orbital, as between the atoms. Most metals' empty p shells aren't projected on, so their neighbours' counts and shares take in part of that weight.", "These states are calculated without spin–orbit coupling, which would split Ir 5d.", "The remaining notes are on the crystal's structure and ground state.", "r²SCAN puts the magnetic metals Cr, Fe and Co too low in energy beside many of their compounds, so one that has been made can seem unstable, most of all where that element is among its competing phases.", "r²SCAN can give a metal moments that are too large, or that the real one lacks, and can choose the wrong order."], "caution": "The crystal's structure or ground state is in some doubt; see the notes after the results.", "structure": {"cell": {"a": 2.99, "c": 15.049}, "sites": [["Co", "1a", 0, 0, 0], ["Ir", "2g", 0, 0, 0.1947], ["Ir", "2g", 0, 0, 0.3985], ["Ga", "1d", 0.5, 0.5, 0.5], ["Ga", "2h", 0.5, 0.5, 0.0892], ["Ga", "2h", 0.5, 0.5, 0.2949]], "relaxed_in": "r²SCAN", "starting_structure": "a calculated one from the Alexandria database"}, "values": {"filled_shells": {"Co 3d": {"electrons_per_atom": 8.0, "centre_eV": -2.04, "lower_mark_eV": -4.1, "upper_mark_eV": -0.9}, "Ir 5d": {"electrons_per_atom": 8.1, "centre_eV": -3.6, "lower_mark_eV": -6.5, "upper_mark_eV": -1.6}, "Ga 4s": {"electrons_per_atom": 1.0, "centre_eV": -8.53, "lower_mark_eV": -11.3, "upper_mark_eV": -4.6}, "Ga 4p": {"electrons_per_atom": 2.2, "centre_eV": -5.36, "lower_mark_eV": -9.7, "upper_mark_eV": -1.9}}, "states_at_the_fermi_level_per_eV_per_atom": 0.19, "mean_states_per_eV_per_atom_in_ranges_from_the_fermi_level": {"−1.5 to 0 eV": 0.43, "−0.3 to 0 eV": 0.2, "0 to 0.3 eV": 0.24, "0 to 1.5 eV": 0.45}, "shares_at_the_fermi_level_percent": {"Ir 5d": 42, "Ga 4p": 19, "Co 3d": 18, "Ga 4s": 11, "the rest": 9}, "states_at_the_fermi_level_per_eV_per_atom_of_its_element": {"Co 3d": 0.34, "Ir 5d": 0.2, "Ga 4s": 0.043, "Ga 4p": 0.074}}, "ground_state": {"method": "r²SCAN", "program": "our DFT code", "energy_above_hull_meV_per_atom": 32, "magnetic_order": "antiferromagnetic", "kind_of_order_is_decided_in_this_method": false}, "notes_on_the_results": {"notes": ["Within 1.5 eV of the Fermi level the density of states, per eV and atom and averaged over about 0.1 eV, is highest (0.98) at −1.45 eV. Within 1.5 eV of the Fermi level it is lowest (0.19) at −0.05 eV.", "The remaining notes are on the crystal's structure and ground state.", "The magnetic order is undecided, since the lowest states are too close to rank with confidence."]}, "run_times": {"this_property": ["Our DFT code, r²SCAN single point with density of states (20 atoms, 432 k-points, 1,452-point k-mesh for the density of states, spin-polarised): 2.6 min on 16 vCPUs (AMD EPYC)."]}}